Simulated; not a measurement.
{"formula": "InAlO3", "space_group": "P6_3/mmc", "property": "point defect", "of": {"defect": "N on O's site", "site": ["O", "4f", "1/3", "2/3", 0.0917]}, "method": {"name": "HSE06 supercell at one k-point, with the atoms held where r²SCAN left them after a search in PBEsol, and corrected for its size", "program": "VASP 6.6.1, with our DFT code for the band gap and the permittivities, and pydefect 0.10.1 for the correction", "known_error": "Only two deep acceptors' levels were checked, which were 0.06 and 0.13 eV deeper than measured."}, "notes": ["Only the nearest neighbours are listed, so longer bonds may be left out.", "The remaining notes are on the crystal's structure and ground state.", "The gap in r²SCAN is typically 20 to 30% too narrow, by our tests."], "caution": "Some of these results are doubtful; see the notes after them.", "structure": {"cell": {"a": 3.251, "c": 11.871}, "sites": [["In", "2a", 0, 0, 0], ["Al", "2c", "1/3", "2/3", 0.25], ["O", "2b", 0, 0, 0.25], ["O", "4f", "1/3", "2/3", 0.0917]], "relaxed_in": "r²SCAN", "starting_structure": "a calculated one from the Materials Project"}, "values": {"host_band_gap_eV": 4.05, "stable_charges": [2, 0, -1], "transition_levels": [{"charges": "+2/0", "above_valence_band_eV": 1.09, "below_conduction_band_eV": 2.96}, {"charges": "0/-1", "above_valence_band_eV": 1.74, "below_conduction_band_eV": 2.31}]}, "ground_state": {"method": "r²SCAN", "program": "our DFT code", "energy_above_hull_meV_per_atom": 32, "magnetic_order": "none"}, "notes_on_the_results": {"notes": ["Charges from +3 to −1 were calculated, in a supercell of 90 atoms whose images lie 9.8 Å apart. There, at one mean-value k-point, away from Γ, VASP relaxed 21 defect structures with PBEsol, and then, with r²SCAN, the best at each charge that the defect held. A relaxation stops, often at its first step in the second functional, once it is predicted to gain under 4 meV more in the first or 8 meV in the second, and that gain is counted. One that runs out of steps may have up to 50 meV left. The size correction (after Kumagai and Oba) uses a static permittivity of 8.9 to 11.7 by axis. Of two sites it is on the one that is lowest at a charge of −1, by 0.32 eV in PBEsol. Its other charges were started only there, and on another site its levels may differ.", "VASP then ran HSE06 on five of the defect's structures and on the perfect cell, with the atoms held. Those are the states that were stable in r²SCAN or might become so, and the hybrid hasn't tested any other charge. The valence-band top is the perfect cell's highest level, moved by r²SCAN's step from its k-point to the true top, and the gap of 4.1 eV is HSE06's by our DFT code.", "As the Fermi level rises through the gap, the defect's charge goes from +2 to 0, then −1. (+2/0) lies 1.09 eV above the valence-band top and 2.96 eV below the conduction-band bottom. It takes more than one electron at once (negative U), and there the charge +1 lies 0.18 eV higher. (0/−1) lies 1.74 eV above the valence-band top and 2.31 eV below the conduction-band bottom.", "Counting from the valence-band top, the study from r²SCAN's energies, in the same gap, has (+2/+1) at 0.87 eV; (+1/0) at 1.14 eV; (0/−1) at 1.92 eV.", "At a charge of −1, it has 1 Al at 1.86 Å and 3 In at 2.12 Å, where O had 1 Al at 1.88 Å and 3 In at 2.17 Å. At a charge of 0, with one unpaired electron and 64% of the atoms' spin on one N, it has 1 Al at 1.90 Å and 3 In at 2.19 to 2.22 Å, where O had 1 Al at 1.88 Å and 3 In at 2.17 Å. At a charge of +2, with one unpaired electron and 78% of the atoms' spin on one N, it has 1 O at 1.46 Å, 1 Al at 1.90 Å and 1 In at 2.20 Å, where O had 1 Al at 1.88 Å and 3 In at 2.17 Å (of which 2 In are now 2.96 Å away), and lies 0.9 Å off the site.", "At a charge of +2, HSE06 leaves a force of 0.7 eV/Å, net of any in the perfect cell, on an atom, so that state might gain up to some tenths of an eV by relaxing.", "HSE06 often makes so wide a gap too narrow, by a few tenths of an eV or, in the widest, by over 2 eV, so levels may lie further from one edge or both than is given, and one just inside the true gap may be missed.", "The remaining notes are on the crystal's structure and ground state.", "An estimate puts this formula's other structure higher. It rests on a stored DFT result in our DFT code's r²SCAN+rVV10, shifted by a fit to the scale of our DFT code's r²SCAN. Only the shift depends on a structure that a learned potential relaxed."]}, "run_times": {"this_property": ["Our DFT code, r²SCAN single point (10 atoms, 98 k-points): 3 s on 4 vCPUs (AMD EPYC 9R45).", "Our DFT code, HSE06 single point with band energies (10 atoms, 72 k-points, bands at 1 k-point): 7 s on 16 vCPUs (AMD EPYC).", "Our DFT code, r²SCAN single point with band energies (10 atoms, 243 k-points, bands at 4 k-points): 6 s on 4 vCPUs (AMD EPYC 7R13).", "Our DFT code, r²SCAN DFPT Γ-point phonons, permittivity and Born charges with their ground state (10 atoms, 98 k-points, further k-points of its own for the field's response): 20 s on 4 vCPUs (AMD EPYC 9R45).", "pydefect, finite-size charge corrections, 27 runs: 2 to 4 s each on 4 vCPUs, summing to 65 s.", "Its runs, timed or not, include those on the perfect crystal, and the semilocal search for the defect's structures."]}}